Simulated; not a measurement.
{"formula": "C6H6CuIN2O", "space_group": "P2_1/c", "property": "effective masses", "method": {"name": "r²SCAN+rVV10 without spin–orbit coupling or phonons, as the bare bands' conductivity masses, averaged over each edge's carriers at 300 K", "program": "The DFT code and BoltzTraP2 26.3.1"}, "notes": ["A carrier's mass is the harmonic mean over directions.", "The distance to the next band is the least at one k-point, among the states within 0.1 eV of the edge.", "Spin–orbit coupling on its heavy atoms can change the masses markedly.", "Values are capped at 50 mₑ. A heavier mass is only rough, and the interpolation's noise can make it far too light.", "Coordinates of k are in the reciprocal axes of the conventional cell.", "The remaining notes are on the crystal's structure and ground state.", "r²SCAN+rVV10 puts Cu's and Ag's filled d levels too high, so such a compound's gap is typically 0.6 to 1.1 eV too narrow, and can close."], "caution": "Some of these results are doubtful; see the notes after them.", "values": {"electron_mass_mₑ": 6.1, "electron_masses_by_direction_mₑ": {"along a": 3.6, "along b": 4.7, "normal to the ab plane": "over 50"}, "electron_density_of_states_mass_mₑ": 6.9, "effective_density_of_conduction_states_at_300_K_per_cm3": 4.6e+20, "conduction_bottom_at": "zone-boundary point k = (0, 0.5, 0)", "distance_to_the_next_conduction_band_eV": 0.0, "hole_mass_mₑ": 1.3, "hole_masses_by_direction_mₑ": {"along b": 0.45, "along c": 14, "normal to the bc plane": "over 50"}, "hole_density_of_states_mass_mₑ": 3.4, "effective_density_of_valence_states_at_300_K_per_cm3": 1.6e+20, "valence_top_at": "Γ", "distance_to_the_next_valence_band_eV": 0.0}, "structure": {"cell": {"a": 13.459, "b": 3.984, "c": 14.987, "beta": 106.87}, "sites": [["Cu", "4e", 0.0394, 0.1622, 0.3066], ["C", "4e", 0.2058, 0.0234, 0.4795], ["C", "4e", 0.2634, 0.1929, 0.8704], ["C", "4e", 0.3049, 0.0167, 0.5429], ["C", "4e", 0.3183, 0.6561, 0.1309], ["C", "4e", 0.3646, 0.1897, 0.9288], ["C", "4e", 0.3861, 0.1641, 0.5159], ["O", "4e", 0.4043, 0.6143, 0.7657], ["N", "4e", 0.1851, 0.164, 0.3949], ["N", "4e", 0.4087, 0.7143, 0.1865], ["H", "4e", 0.1407, 0.5931, -0.0033], ["H", "4e", 0.2439, 0.0814, 0.8015], ["H", "4e", 0.2495, 0.7498, 0.1473], ["H", "4e", 0.4247, 0.0751, 0.9041], ["H", "4e", 0.4644, 0.1615, 0.5628], ["H", "4e", 0.474, 0.5067, 0.7892], ["I", "4e", 0.0594, 0.1624, 0.1396]], "relaxed_in": "r²SCAN+rVV10", "starting_structure": "a measured one from the Crystallography Open Database"}, "ground_state": {"method": "r²SCAN+rVV10", "program": "dft", "energy_above_hull_meV_per_atom": 316, "magnetic_order": "none"}, "notes_on_the_results": {"notes": ["Electrons, whose edge lies at the zone-boundary point k = (0, 0.5, 0): 3.59 mₑ along a, 4.69 along b and 1700 normal to the ab plane, with a harmonic mean of 6.09. Their density-of-states mass, with all bands and valleys, is 6.94 mₑ. Two bands meet at the edge, to within 5 meV.", "Holes, whose edge lies at Γ: 0.45 mₑ along b, 14.0 along c and 4300 normal to the bc plane, with a harmonic mean of 1.31. Their density-of-states mass, with all bands and valleys, is 3.40 mₑ. At the edge's own wavevector, the next band lies 0.05 eV lower. Among the states within 0.1 eV of the edge, that vertical distance falls to zero.", "The gap of these bands, 0.75 eV, is well under HSE06's with spin–orbit coupling, 1.58, so their edges may be other states than the real ones, or have other shapes."], "on_the_method": {"known_error": "We have no test on bands as narrow as its electrons', whose masses depend strongly on the functional, and whose real carriers often hop as small polarons."}}, "run_times": {"this_property": ["r²SCAN+rVV10 single point with band energies, 6 runs (68 atoms, 40 k-points): from 15 s (bands at 1 k-point) to 3.5 min (bands at 320 k-points) on 16 vCPUs, summing to 7.9 min.", "BoltzTraP2, band interpolation and Boltzmann transport (68 atoms, 9 bands, 297 irreducible k-points): 4 s on 4 vCPUs (AMD EPYC).", "Together these used 2.1 vCPU-hours."]}}